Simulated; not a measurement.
{"material": "amorphous Ge₁₈As₁₁Te₅₃Se₁₈", "family": "selector and phase-change alloys", "design": {"base": "Te", "second": "Ge", "second_percent": 18, "third": "As", "third_percent": 11, "fourth": "Se", "fourth_percent": 18}, "nominal_atomic_percent": {"As": 11.0, "Ge": 18.0, "Se": 18.0, "Te": 53.0}, "method": "One cell of this glass, which learned potentials quenched from the melt and DFT then relaxed. One cell's values scatter about the glass's. The melts were cooled under a load, which was chosen to bring six trial glasses near their measured densities. So fast a quench leaves more disorder than a real glass has, and the composition may really crystallise or unmix. VASP then calculated the cells in r²SCAN+rVV10 at one k-point, without spin. A cell counts as relaxed if no force is over 0.15 eV/Å. A learned potential proposes how the ions follow a strain or a field, and directions in which it slides are pinned. That can leave one cell's modulus a fifth too high. The moduli are Voigt's averages, an upper bound. Neighbours are counted within 0.4 Å of the sum of their covalent radii but not across four-membered rings, and their means are over the atoms. The mean bond length averages each kind of bond's median. The formation energy is from the elements' crystals and molecules, whose runs had their own cutoff and k-meshes, with no correction. The electrons' responses are plain r²SCAN's. The spectrum is of independent electrons on a finer mesh, with the empty bands raised by HSE06's shift. Tauc's line is fitted where α is 100,000 to 400,000 per cm. The index is at 1550 nm, from that spectrum alone. The index leaves out the defects' absorption, below the Tauc gap or under 0.25 eV in r²SCAN. A nearly gapless cell's index can be a fifth from the others'.", "check_against_measurements": {"summary": "Against measurements on chalcogenide films and glasses, this method's mean error, and its root-mean-square error in a change, were: density 3% low and 4% (32 cases, and 1 with no value); Young's modulus 14% low and 20% (32 cases); index 7% high and 11% (18 cases); dielectric constant κ 4% high and 24% (8 cases, and 2 with no value); Tauc gap 22% low and 29% (27 cases). Over amorphous materials of all sorts, they were 1% high and 2% for 50 bond lengths, and 1% high and 13% for 53 coordination numbers. Between like materials the Tauc gap did no better than predicting no change. There were too few cases to judge dielectric constant κ. No formation energy or thermal conductivity was compared.", "properties": {"density": {"bar": "met", "least_change_taken_as_resolved": "10%"}, "Young's modulus": {"bar": "missed, with an error in a change of 20%, against a bar of 13% and 44% for predicting no change", "least_change_taken_as_resolved": "22%"}, "refractive index": {"bar": "missed, with an error in a change of 11%, against a bar of 3.5% and 22% for predicting no change", "least_change_taken_as_resolved": "13%"}, "mean bond length": {"bar": "missed, with an error in a change of 2.7% among films, against a bar of 2% and 22% for predicting no change", "least_change_taken_as_resolved": "4%"}, "mean coordination number": {"bar": "missed, with an error in a change of 13% (15% among films), against a bar of 10% and 69% for predicting no change", "least_change_taken_as_resolved": "17%"}}, "failed": {"Tauc gap, between like materials": "an error in a change of 29%, against a bar of 9% and 24% for predicting no change"}}, "atoms_in_the_cell": {"As": 12, "Ge": 18, "Se": 18, "Te": 54}, "density_g_per_cm3": 5.136, "youngs_modulus_gpa": 19.896, "mean_coordination": 2.51, "mean_bond_length_angstrom": 2.6, "formation_energy_ev_per_atom": 0.014, "bulk_modulus_gpa": 14.264, "shear_modulus_gpa": 7.849, "failures": [], "structure_from_the_learned_potential": {"cubic_cell_side_angstrom": 14.965, "positions_angstrom": {"As": [[10.559, 4.412, 13.545], [7.432, 8.814, 3.337], [14.478, 14.168, 8.34], [12.772, 13.664, 11.066], [4.644, 11.967, 1.34], [0.727, 5.509, 11.596], [6.665, 12.353, 2.709], [4.435, 6.019, 4.358], [9.113, 0.526, 3.41], [3.027, 6.956, 8.328], [6.872, 13.81, 9.224], [1.268, 12.872, 9.548]], "Ge": [[12.151, 11.698, 12.442], [5.013, 13.884, 14.805], [2.885, 8.428, 11.894], [13.062, 6.246, 9.384], [8.677, 11.906, 6.175], [3.11, 1.34, 12.785], [11.163, 9.32, 8.346], [5.597, 5.704, 12.032], [6.798, 14.814, 2.765], [13.693, 0.84, 5.163], [5.591, 2.921, 10.576], [7.18, 6.085, 0.287], [13.59, 8.714, 3.012], [0.007, 3.008, 2.549], [14.112, 10.207, 14.422], [11.051, 8.434, 4.624], [5.756, 8.852, 7.204], [6.26, 3.892, 7.215]], "Se": [[5.455, 1.271, 12.251], [2.844, 14.199, 13.876], [3.401, 8.49, 6.534], [5.24, 5.096, 14.271], [9.729, 8.465, 6.574], [2.674, 10.704, 12.586], [3.887, 4.543, 10.825], [2.996, 14.547, 9.503], [2.414, 3.01, 14.299], [12.878, 6.896, 4.386], [5.678, 1.916, 8.479], [6.112, 0.844, 0.703], [2.052, 3.531, 3.588], [13.299, 2.992, 4.234], [13.515, 6.423, 11.736], [1.702, 8.409, 9.836], [12.281, 10.421, 4.072], [13.623, 9.847, 12.119]], "Te": [[4.521, 10.949, 9.324], [3.884, 4.353, 6.329], [0.115, 3.179, 12.873], [8.569, 11.73, 1.048], [8.468, 2.873, 13.452], [10.036, 4.323, 5.638], [11.064, 2.938, 7.791], [1.503, 6.269, 2.881], [5.05, 4.071, 2.583], [1.656, 1.614, 10.624], [12.11, 0.451, 12.932], [13.572, 8.485, 8.117], [10.03, 8.463, 10.565], [6.795, 6.964, 5.194], [0.968, 6.249, 6.818], [12.249, 2.75, 11.404], [13.746, 12.148, 6.806], [7.025, 5.951, 8.513], [14.611, 4.409, 8.322], [0.947, 0.475, 6.557], [10.603, 5.593, 9.342], [7.767, 2.858, 5.344], [14.436, 5.124, 1.138], [1.748, 10.263, 0.014], [11.407, 3.411, 0.954], [9.91, 12.978, 3.805], [9.736, 10.992, 11.827], [12.604, 12.296, 0.006], [7.287, 11.212, 9.519], [5.221, 0.47, 4.776], [9.102, 14.858, 10.144], [11.28, 11.954, 8.074], [7.789, 4.364, 11.094], [0.236, 13.386, 11.926], [2.763, 12.781, 2.999], [1.116, 9.237, 3.041], [5.882, 11.097, 5.565], [0.163, 0.648, 1.357], [2.903, 0.568, 3.071], [1.741, 6.848, 13.624], [6.38, 12.897, 12.72], [6.754, 10.488, 14.192], [12.898, 8.19, 0.562], [11.511, 0.41, 6.501], [7.739, 4.506, 2.275], [4.285, 12.734, 7.183], [9.678, 7.759, 2.541], [5.498, 8.23, 11.554], [9.029, 14.156, 12.885], [8.105, 14.406, 6.983], [13.611, 14.14, 3.127], [5.91, 8.186, 1.314], [9.162, 6.89, 13.85], [10.184, 0.841, 1.026]]}}, "structure_relaxed_by_dft": {"cubic_cell_side_angstrom": 15.038, "positions_angstrom": {"As": [[10.665, 4.095, 13.625], [7.438, 8.922, 3.446], [14.581, 14.241, 8.409], [12.799, 13.727, 11.125], [4.809, 12.05, 1.184], [0.919, 5.755, 11.479], [6.723, 12.415, 2.678], [4.506, 5.974, 4.521], [9.174, 0.462, 3.47], [2.966, 7.15, 8.503], [7.003, 13.953, 9.322], [1.315, 13.012, 9.695]], "Ge": [[12.219, 11.762, 12.547], [5.05, 14.01, 14.758], [2.832, 8.731, 11.896], [13.143, 6.201, 9.311], [8.448, 11.895, 6.266], [3.104, 1.406, 12.73], [11.256, 9.368, 8.269], [5.396, 5.915, 12.232], [6.858, 14.885, 2.763], [13.8, 0.724, 5.254], [5.736, 3.083, 10.732], [6.992, 6.361, 0.32], [13.634, 8.49, 3.004], [0.01, 2.881, 2.704], [14.186, 10.208, 14.529], [11.041, 8.362, 4.58], [5.775, 8.859, 7.279], [6.441, 3.906, 7.35]], "Se": [[5.481, 1.388, 12.39], [2.824, 14.409, 13.962], [3.418, 8.501, 6.574], [5.014, 5.326, 14.488], [9.742, 8.404, 6.564], [2.622, 10.962, 12.75], [3.894, 4.6, 10.921], [3.11, 14.636, 9.648], [2.217, 3.055, 14.247], [12.703, 6.654, 4.216], [5.815, 1.973, 8.66], [6.205, 0.832, 0.679], [2.045, 3.204, 3.871], [13.287, 2.823, 4.262], [13.73, 6.589, 11.586], [1.651, 8.753, 9.82], [12.45, 10.262, 4.111], [13.723, 9.93, 12.214]], "Te": [[4.546, 11.065, 9.228], [4.02, 4.35, 6.516], [0.205, 3.526, 12.77], [8.691, 11.878, 1.052], [8.337, 2.964, 13.708], [10.256, 4.235, 5.797], [11.176, 2.666, 7.886], [1.795, 6.065, 2.808], [5.167, 4.091, 2.702], [1.8, 1.695, 10.479], [11.978, 0.321, 12.999], [13.591, 8.358, 7.863], [10.219, 8.585, 10.555], [6.869, 7.0, 5.282], [1.048, 6.265, 6.91], [11.695, 2.898, 11.383], [14.018, 12.118, 6.938], [7.22, 5.954, 8.631], [14.67, 4.358, 8.256], [0.989, 0.566, 6.669], [10.781, 5.241, 9.73], [7.9, 2.925, 5.399], [14.664, 5.016, 1.271], [1.764, 10.366, 0.038], [11.545, 2.988, 0.83], [9.816, 12.971, 3.951], [9.81, 11.072, 11.805], [12.664, 12.266, 0.062], [7.337, 11.325, 9.371], [5.248, 0.591, 4.72], [9.254, 14.923, 10.179], [11.372, 11.963, 7.782], [7.728, 4.764, 11.527], [0.191, 13.599, 12.027], [2.929, 12.962, 2.909], [1.137, 8.834, 3.244], [5.768, 11.015, 5.483], [0.165, 0.596, 1.398], [3.067, 0.694, 2.835], [1.669, 7.149, 13.593], [6.329, 13.046, 12.644], [6.807, 10.763, 14.214], [13.074, 8.062, 0.505], [11.557, 0.22, 6.478], [7.763, 4.791, 2.282], [4.137, 12.679, 7.017], [9.62, 7.911, 2.433], [5.431, 8.434, 11.619], [9.194, 14.261, 12.923], [7.966, 14.436, 6.895], [13.896, 14.057, 3.251], [5.741, 8.359, 1.569], [8.659, 7.246, 13.668], [10.351, 0.466, 1.099]]}}, "run_times": ["melt and quench on a learned NEP in LAMMPS, and an anneal on PET-MAD-S 1.6, 6 runs (98 to 102 atoms): 779 to 1,312 s each on 4 vCPUs (AMD EPYC).", "r²SCAN+rVV10 relaxation in VASP, 6 runs (98 to 102 atoms): 653 to 2,266 s each on 16 vCPUs (AMD EPYC, Intel Xeon).", "r²SCAN response to a field in VASP, with no result, 2 runs: 5,026 to 12,415 s each on 16 vCPUs (AMD EPYC, Intel Xeon).", "r²SCAN+rVV10 elastic constants in VASP, 6 runs (98 to 102 atoms): 843 to 1,527 s each on 16 vCPUs (AMD EPYC, Intel Xeon).", "HSE06 levels in VASP, 4 runs (98 to 102 atoms): 166 to 310 s each on 16 vCPUs (AMD EPYC, Intel Xeon).", "r²SCAN optical spectrum in VASP, 4 runs (98 to 102 atoms): 466 to 955 s each on 16 vCPUs (AMD EPYC, Intel Xeon).", "r²SCAN response to a field in VASP, 2 runs (98 to 102 atoms): 1,123 to 3,655 s each on 16 vCPUs (AMD EPYC, Intel Xeon).", "r²SCAN+rVV10 force constants in VASP, 2 runs (98 to 102 atoms): 541 to 807 s each on 16 vCPUs (AMD EPYC, Intel Xeon)."]}